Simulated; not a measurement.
{"formula": "K2Fe(SeO4)2·2H2O", "space_group": "P-1", "property": "orbital make-up of the electronic states", "method": {"name": "r²SCAN+U (U = 2.5 eV on Fe), with Löwdin's projections of the states", "program": "our DFT code", "known_error": "In our tests on eleven compounds of Cr to Ni, VASP's U, which acts on other orbitals than our DFT code's, gave the d states 1 to 9 points more of the valence edge, in one made the lowest empty state another band's, and moved the d states' centre up by up to 0.4 eV and the anion's p down by up to 0.6 in the five where those were compared, while another choice of orbitals often changes a share by 10 to 60% of itself."}, "notes": ["Our DFT code projects the states on free atoms' orbitals, made orthogonal by Löwdin's method, and our own script averages over energy, so counts and shares are approximate.", "A shell's centre is the mean energy of the middle 80% of its filled states, over all its element's atoms, and its marks are the means around their 10% and 90% points. Its count includes its share of the bonds, so a formally empty shell has one too.", "What a shell has below the lowest energy that is counted, as in the 2s bands of N, O and F, is left out, so its count can be short.", "Energies are from the valence-band top, and states are counted down to −12 eV, or −17 for K 3p. A shell may have gaps between its marks, so its centre is a mean and needn't be a level. Weight in a distant band can pull a mark far out, and the centre too.", "The U lowers the filled states of the shell that it acts on and raises the empty ones, so these figures depend on its size.", "The shares of the highest filled and the lowest empty state are means over any states that are degenerate with them. Those within 0.3 eV can differ, since a flatter band nearby can outweigh that state.", "These states are calculated without spin–orbit coupling, which would split Se 4p.", "The remaining notes are on the crystal's structure and ground state.", "In our tests on oxides, the gap in r²SCAN with a U missed measured ones by 0.5 eV on average, and was about as often too wide as too narrow.", "r²SCAN+U can choose the wrong magnetic order, or give one to a crystal that really has none."], "caution": "Some of these results are doubtful; see the notes after them.", "structure": {"cell": {"a": 5.605, "b": 6.526, "c": 7.471, "alpha": 110.66, "beta": 96.85, "gamma": 105.08}, "sites": [["K", "2i", 0.281, 0.681, 0.2611], ["Fe", "1a", 0, 0, 0], ["H", "2i", 0.132, 0.9868, 0.6824], ["H", "2i", 0.15, 0.156, 0.394], ["Se", "2i", 0.3635, 0.6939, 0.7725], ["O", "2i", 0.0352, 0.009, 0.2936], ["O", "2i", 0.146, 0.7233, 0.9054], ["O", "2i", 0.2701, 0.4251, 0.6135], ["O", "2i", 0.3671, 0.2553, 0.0753], ["O", "2i", 0.397, 0.8765, 0.6644]], "relaxed_in": "r²SCAN+U (U = 2.5 eV on Fe)", "starting_structure": "a calculated one from the Open Quantum Materials Database"}, "values": {"filled_shells": {"K 3p": {"electrons_per_atom": 6.0, "centre_eV": -12.5, "lower_mark_eV": -12.6, "upper_mark_eV": -12.4}, "Fe 3d": {"electrons_per_atom": 6.2, "centre_eV": -3.12, "lower_mark_eV": -5.9, "upper_mark_eV": -0.2}, "H 1s": {"electrons_per_atom": 0.3, "centre_eV": -8.59, "lower_mark_eV": -9.3, "upper_mark_eV": -6.0}, "Se 4p": {"electrons_per_atom": 1.4, "centre_eV": -6.99, "lower_mark_eV": -7.6, "upper_mark_eV": -5.0}, "O 2p": {"electrons_per_atom": 4.9, "centre_eV": -4.21, "lower_mark_eV": -8.0, "upper_mark_eV": -2.2}}, "shares_within_0.3_eV_of_the_valence_band_top_percent": {"Fe 3d": 93, "O 2p": 5, "the rest": 1}, "shares_within_0.3_eV_of_the_conduction_band_bottom_percent": {"O 2p": 26, "Fe 3d": 5, "H 1s": 3, "the rest": 66}, "shares_of_the_highest_filled_state_percent": {"Fe 3d": 93, "O 2p": 5, "the rest": 1}, "shares_of_the_lowest_empty_state_percent": {"O 2p": 23, "Fe 3d": 4, "H 1s": 3, "the rest": 70}}, "ground_state": {"method": "r²SCAN+U", "program": "our DFT code", "energy_above_hull_meV_per_atom": 20, "magnetic_order": "antiferromagnetic"}, "notes_on_the_results": {"notes": ["The highest energy at which K 3p holds most of the states is −12.43 eV, and the next band begins 1.00 eV above that.", "The rest of the states lies in shells that aren't named, such as most elements' outer s, or in no orbital, as between the atoms. At the conduction-band bottom it is so large that the named shells are a poor description. Most metals' empty p shells aren't projected on, so their neighbours' counts and shares take in part of that weight.", "The remaining notes are on the crystal's structure and ground state.", "The electrons with a U may settle in several states, and this is the lowest that a search found in this cell."]}, "run_times": {"this_property": ["Our DFT code, r²SCAN+U single point with density of states (38 atoms, 48 k-points, 448-point k-mesh for the density of states, spin-polarised): 5.9 min on 16 vCPUs (Intel Xeon)."]}}